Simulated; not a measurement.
{"formula": "ErCoGa", "space_group": "Pnma", "property": "optical response and colour of a metal", "method": {"name": "r²SCAN", "program": "our DFT code", "known_error": "In our tests on 21 metals, its reflectance near 633 nm missed the measured one by 4 percentage points in the median, but by 19 to 28 in copper, TiN and AuAl₂, and in an earlier test by 38 in VN."}, "notes": ["The spectrum is that of independent particles, without local fields or spin–orbit coupling. The free electrons' damping isn't calculated, but taken as 0.1 eV. The transitions between bands are smeared by 0.1 eV, and their lifetimes, which would smooth peaks and dips, are left out.", "A reflectance is a flat surface's at normal incidence, and the colour is that of its mirror reflection in daylight. They and ε are means over polarisations. The film is free-standing and has that mean ε, and the sunlight is AM1.5G. The sphere is far smaller than the wavelength, and a value for a range is a mean over photon energy.", "These are the figures of the magnetic order that is given, and can change much with that order. The plasma energy and colour can be far off if the moments are false. The 4f electrons of Er are held in the core, so every transition from or to them is missing.", "The lowest plasmon is taken as the first energy at which ε₁ rises through zero with an ε₂ under 2, or under 5 if that zero is sharp. The strongest peak of energy loss can lie far higher. Over 8 eV ε₁ often grazes zero, so the plasmon can be many eV wide, and another zero could have counted. Its energy hasn't been tested against measurement.", "The remaining notes are on the crystal's structure and ground state.", "Er is calculated as trivalent, with its 4f electrons held in the core, so their moment and levels are left out. Its PAW file is pslibrary's, regenerated with an added f projector that was set by agreement with VASP.", "r²SCAN puts the magnetic metals Cr, Fe and Co too low in energy beside many of their compounds, so one that has been made can seem unstable, most of all where that element is among its competing phases.", "r²SCAN can give a metal moments that are too large, or that the real one lacks, and can choose the wrong order."], "values": {"unscreened_plasma_energy_of_free_electrons_eV": 2.46, "least_unscreened_plasma_energy_over_polarisations_eV": 1.9, "polarisation_of_plasmon_and_onset": "along b", "lowest_plasmon_eV": 14.46, "interband_onset_eV": null, "reflectance_percent": {"450 nm": 47, "550 nm": 50, "633 nm": 49, "650 nm": 49}, "permittivity_at_633_nm": {"ε1": 2.6, "ε2": 17}, "interband_ε2": {"0.5 eV": 55, "0.75 eV": 47, "1 eV": 32, "1.25 eV": 27, "1.5 eV": 22, "2 eV": 18, "3 eV": 13, "5 eV": 7.6}, "colour_CIELAB": {"L*": 76, "a*": -1, "b*": 2, "C*": 2}, "sunlight_absorbed_by_an_opaque_piece_percent": 45, "daylight_through_a_10_nm_film_percent": 26, "width_of_hyperbolic_range_eV": 0.0, "absorption_of_a_small_sphere_in_water_um2_per_um3": {"400 to 700 nm": 16, "700 to 1350 nm": 6.2}, "mean_interband_ε2_from_800_to_2500_nm": 36}, "structure": {"cell": {"a": 7.095, "b": 4.377, "c": 6.77}, "sites": [["Er", "4c", 0.0209, 0.25, 0.1958], ["Co", "4c", 0.3451, 0.25, 0.9303], ["Ga", "4c", 0.1954, 0.25, 0.6047]], "relaxed_in": "r²SCAN", "starting_structure": "a measured one from the Crystallography Open Database"}, "ground_state": {"method": "r²SCAN", "program": "our DFT code", "energy_above_hull_meV_per_atom": 14, "magnetic_order_without_4f_moments": "antiferromagnetic"}, "notes_on_the_results": {"notes": ["The free electrons' plasma energy is 2.46 eV (1.9 along a, 3.0 along b and 2.4 along c). The plasmon is given for light polarised along b, where the crystal conducts best. That polarisation's ε₁ first rises through zero at 1.54 eV, but with an ε₂ of 13 that is too damped to count as a plasmon. The lowest zero that is sharp, or has little loss, is the plasmon at 14.46 eV.", "For light polarised along b, the ε₂ of the transitions between bands is already over 1 at 0.3 eV, the lowest energy that is looked at, so no onset is given. A clear window, in which it stays under 1 just above the plasmon, is looked for only where the plasmon lies under 5 eV.", "At 633 nm, depending on the polarisation, it reflects 50% along a, 44% along b and 53% along c, a contrast of 10 points by the unrounded values.", "The absorption of a small sphere of it in water has no strong, clear peak between 0.5 and 5 eV, but rises to 66 μm² per μm³ by 5 eV. The sphere's plasmon needs ε₁ near −3.5 and a small ε₂.", "From 2.08 eV to 4.37 eV, ε₁ is negative for one polarisation and positive for another, and that is the widest of several such stretches. But to count as hyperbolic it has to be larger in size than ε₂ in both, and no such range is 0.05 eV wide. Within that stretch it comes nearest at 3.28 eV, where ε is −1.1 + 11i along a, 2.5 + 9.1i along b and −3.5 + 13i along c."]}, "run_times": {"this_property": ["Our DFT code, r²SCAN single point with independent-particle optics (12 atoms, 400 k-points, 103 empty bands, spin-polarised): 88 min on 16 vCPUs (AMD EPYC)."]}}